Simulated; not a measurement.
{"formula": "BiInO3", "space_group": "R-3", "property": "Bader charges", "method": {"name": "r²SCAN, with Bader's analysis of the density", "program": "our DFT code", "known_error": "In our tests on over 100 crystals, our DFT code's and VASP's mean charges of an element differed by 0.01 e in the median, and by about 0.3 e at most, in perchlorates, where our DFT code's match a calculation with all the electrons."}, "notes": ["A Bader charge is not an oxidation state: in a salt it's usually smaller, and in an alloy it also counts how the atoms share the space.", "Our own script averages the atoms' charges, and gives any maximum of the density on a bond between two like atoms of a non-metal or metalloid to those atoms.", "The values leave out spin–orbit coupling.", "The remaining notes are on the crystal's structure and ground state.", "The gap of an oxide of Zn, Cd, In or tetravalent Sn in r²SCAN is often half the real one.", "With spin–orbit coupling a gap in r²SCAN is usually too narrow, so it needn't be nearer the real one than the gap without."], "values": {"mean_charges_e": {"Bi": 1.92, "In": 1.93, "O": -1.28}, "mean_basin_volumes_Å3": {"Bi": 18.3, "In": 12.6, "O": 13.6}}, "structure": {"cell": {"a": 5.832, "c": 14.595}, "sites": [["Bi", "6c", 0, 0, 0.1367], ["In", "6c", 0, 0, 0.3568], ["O", "18f", 0.0425, 0.2968, 0.2491]], "relaxed_in": "r²SCAN", "starting_structure": "a calculated one from the Open Quantum Materials Database"}, "ground_state": {"method": "r²SCAN", "program": "our DFT code", "energy_above_hull_meV_per_atom": 81, "magnetic_order": "none"}, "notes_on_the_results": {"notes": ["The remaining notes are on the crystal's structure and ground state.", "Another structure of this formula, one from the Materials Project in space group Pna2_1, lies 52 meV per atom below the crystal."]}, "run_times": {"this_property": ["Our DFT code, r²SCAN single point with Bader charges (10 atoms, 320 k-points): 15 s on 4 vCPUs (AMD EPYC)."]}}